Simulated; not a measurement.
{"formula": "GeS2", "space_group": "Fdd2", "property": "Bader charges", "method": {"name": "r²SCAN+rVV10, with Bader's analysis of the density", "program": "our DFT code", "known_error": "In our tests on over 100 crystals, our DFT code's and VASP's mean charges of an element differed by 0.01 e in the median, and by about 0.3 e at most, in perchlorates, where our DFT code's match a calculation with all the electrons."}, "notes": ["A Bader charge is not an oxidation state: in a salt it's usually smaller, and in an alloy it also counts how the atoms share the space.", "Our own script averages the atoms' charges, and gives any maximum of the density on a bond between two like atoms of a non-metal or metalloid to those atoms.", "The remaining notes are on the crystal's structure and ground state.", "The gap in r²SCAN+rVV10 is typically 20 to 30% too narrow, by our tests."], "values": {"mean_charges_e": {"Ge": 1.42, "S": -0.71}, "mean_basin_volumes_Å3": {"Ge": 12.5, "S": 31.0}}, "structure": {"cell": {"a": 11.76, "b": 22.523, "c": 6.891}, "sites": [["Ge", "8a", 0, 0, 0], ["Ge", "16b", 0.1241, 0.1124, 0.2663], ["S", "16b", 0.0498, 0.4258, 0.3033], ["S", "16b", 0.0597, 0.3717, 0.8171], ["S", "16b", 0.0908, 0.2712, 0.4115]], "relaxed_in": "r²SCAN+rVV10", "starting_structure": "a calculated one from the Materials Project"}, "ground_state": {"method": "r²SCAN+rVV10", "program": "our DFT code", "energy_above_hull_meV_per_atom": 7, "magnetic_order": "none"}, "notes_on_the_results": {"notes": ["The remaining notes are on the crystal's structure and ground state.", "The crystal lies 7 meV per atom above another structure of this formula, a measured one (COD 1528803) in space group I-42d."]}, "run_times": {"this_property": ["Our DFT code, r²SCAN+rVV10 single point with Bader charges (18 atoms, 96 k-points): 16 s on 16 vCPUs (AMD EPYC)."]}}